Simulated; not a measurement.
{"formula": "WMo3", "space_group": "R-3m", "property": "orbital make-up of the electronic states", "method": {"name": "r²SCAN, with Löwdin's projections of the states", "program": "our DFT code", "known_error": "In our tests on 61 crystals, our DFT code and VASP agreed within 0.05 eV on a centre and 1 point on a share nine times in ten, but another choice of orbitals often changes a share by 10 to 60% of itself, and typically moves a centre by 0.1 eV, or by 0.3 for an early metal's d and 0.7 for a metal's p."}, "notes": ["Our DFT code projects the states on free atoms' orbitals, made orthogonal by Löwdin's method, and our own script averages over energy, so counts and shares are approximate.", "A shell's centre is the mean energy of the middle 80% of its filled states, over all its element's atoms, and its marks are the means around their 10% and 90% points. Its count includes its share of the bonds, so a formally empty shell has one too.", "Energies are from the Fermi level, and states are counted down to −17 eV. A shell may have gaps between its marks, so its centre is a mean and needn't be a level. Weight in a distant band can pull a mark far out, and the centre too.", "Densities of states are of both spins, and are converged to about 5%, except beside narrow peaks and in dips. Those at the Fermi level are averaged over about 0.1 eV, so beside a steep edge they take in its tail.", "The rest of the states lies in shells that aren't named, such as most elements' outer s, or in no orbital, as between the atoms. Most metals' empty p shells aren't projected on, so their neighbours' counts and shares take in part of that weight.", "These states are calculated without spin–orbit coupling, which would split W 5d."], "values": {"filled_shells": {"W 5d": {"electrons_per_atom": 4.8, "centre_eV": -3.09, "lower_mark_eV": -5.0, "upper_mark_eV": -1.2}, "Mo 4d": {"electrons_per_atom": 5.2, "centre_eV": -3.03, "lower_mark_eV": -5.0, "upper_mark_eV": -1.2}}, "states_at_the_fermi_level_per_eV_per_atom": 0.5, "mean_states_per_eV_per_atom_in_ranges_from_the_fermi_level": {"−1.5 to 0 eV": 0.53, "−0.3 to 0 eV": 0.48, "0 to 0.3 eV": 0.61, "0 to 1.5 eV": 0.9}, "shares_at_the_fermi_level_percent": {"Mo 4d": 69, "W 5d": 18, "the rest": 13}, "states_at_the_fermi_level_per_eV_per_atom_of_its_element": {"W 5d": 0.37, "Mo 4d": 0.46}}, "structure": {"cell": {"a": 8.925, "c": 2.734}, "sites": [["W", "3a", 0, 0, 0], ["Mo", "9e", 0.5, 0, 0]], "relaxed_in": "r²SCAN", "starting_structure": "a calculated one from the Alexandria database"}, "ground_state": {"method": "r²SCAN", "program": "our DFT code", "energy_above_hull_meV_per_atom": 4, "magnetic_order": "none"}, "notes_on_the_results": {"notes": ["Within 1.5 eV of the Fermi level the density of states, per eV and atom and averaged over about 0.1 eV, is highest (1.24) at +1.40 eV. Within 1.5 eV of the Fermi level it is lowest (0.40) at −0.65 eV."]}, "run_times": {"this_property": ["Our DFT code, r²SCAN single point with density of states (4 atoms, 14×14×14 k-mesh, 25×25×25 k-mesh for the density of states): 17 s on 16 vCPUs (AMD EPYC)."]}}